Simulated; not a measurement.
{"formula": "Sr2AlSbS5", "space_group": "Cmc2_1", "property": "band gap", "method": {"name": "HSE06, without phonons or spin–orbit coupling, but for the values that name the coupling", "program": "dft", "known_error": "In our tests on 150 semiconductors to which it gave 1 to 4 eV, HSE06 missed the measured gap by 0.3 eV on average, and was up to about 1 eV too narrow in ionic ones."}, "notes": ["HSE06's band edges were sought on its k-mesh, at points where the ground state's bands lie at or near their edges, and where its own levels pointed to a narrower gap. So a place that symmetry doesn't fix is usually taken from those bands, and is only rough.", "The change that spin–orbit coupling makes to the gap is from HSE06 made self-consistent with it.", "In our tests on 16 gaps under 4 eV, HSE06 with the coupling was 0.2 eV narrower than measured on average, and it can be 1 eV narrower in an ionic crystal.", "Coordinates of k are in the reciprocal axes of the conventional cell."], "structure": {"cell": {"a": 3.947, "b": 17.549, "c": 12.576}, "sites": [["Sr", "4a", 0, 0.1116, 0], ["Sr", "4a", 0, 0.1286, 0.3516], ["Al", "4a", 0, 0.4531, 0.2649], ["Sb", "4a", 0, 0.2018, 0.6432], ["S", "4a", 0, 0.0147, 0.6783], ["S", "4a", 0, 0.2842, 0.9982], ["S", "4a", 0, 0.3272, 0.3044], ["S", "4a", 0, 0.3403, 0.6734], ["S", "4a", 0, 0.4911, 0.9226]], "relaxed_in": "r²SCAN", "starting_structure": "a calculated one from the Alexandria database"}, "values": {"band_gap_eV": 2.35, "gap_type": "indirect", "valence_top_at": "near k = (0.23, 0.92, 0.06)", "conduction_bottom_at": "near k = (0, 0.67, 0)", "least_direct_gap_eV": 2.5, "least_direct_gap_at": "near k = (0, 0.77, 0)", "band_gap_with_spin_orbit_eV": 2.28, "least_direct_gap_with_spin_orbit_eV": 2.44}, "ground_state": {"method": "r²SCAN", "program": "dft", "energy_above_hull_meV_per_atom": 34, "band_gap_eV": 1.97, "band_gap_with_spin_orbit_eV": 1.91, "magnetic_order": "none"}, "run_times": {"this_property": ["HSE06 single point with band energies, 2 runs (18 atoms): 31 s (10 k-points, bands at 3 k-points) and 59 s (24 k-points, bands at 5 k-points) on 16 vCPUs (AMD EPYC).", "HSE06+SOC single point with band energies (18 atoms, 10 k-points, bands at 3 k-points): 2.6 min on 32 vCPUs (AMD EPYC).", "Together these used 1.8 vCPU-hours."]}}